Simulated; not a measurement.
{"material": "amorphous SiO₂/largely crystalline HfO₂ with an oxide layer of Be", "family": "dipole layers between amorphous silica and largely crystalline hafnia", "design": {"dopant": "Be", "codopant": null, "share": 50}, "added_cations_1e14_per_cm2": {"Be": 7.26}, "method": "Learned potentials made this structure. NEP89 quenched the two films, and PET-MAD relaxed them, and then, with every mass set to 25 u, melted the middle of the stack at 5000 K, held it at 3200 K for 4.5 ps, cooled it to 1400 K in 9 ps and then to 100 K, and relaxed it. r²SCAN at 500 eV (PAW, Γ point, dipole correction) then relaxed it for up to 12 steps, towards 0.12 eV/Å. Atoms tagged 0 stayed where the potentials put them, and those tagged 2 moved as one body. The undoped stacks' and crystalline oxides' values were calculated beforehand in the DFT code, with the same PAW files. A threshold shift is the vacuum step of a blank, which is the same stack with a layer of HfO₂, less this stack's.", "check_against_measurements": "This method missed its check: for six elements, differences between mean shifts were 0.32 V off, where 0.25 was allowed and predicting no change gives 0.44. That supports a large change's direction, and not its size. The other quantities are unchecked. No measured shift was compared for Be.", "limits": "There is no silicon channel, gate metal or fixed charge, and the layer was put at the interface by hand. The potentials have no explicit long-range electrostatics. PET-MAD's energies favour large dipoles more than r²SCAN's do, so it probably exaggerates differences between layers. The slab's free faces can set its gap. The melt's height is fixed by an assumed volume for each oxide, which the added thickness mostly repeats.", "note": "This is one small glass. Its step scatters from glass to glass by 0.6 to 1.2 V, depending on the layer, so only the mean of many is a prediction. A state's shares are as the DFT code divides it among the atoms, and another division would give other shares.", "zero_of_the_shifts": "The blank only adds HfO₂ to HfO₂, which should shift nothing, yet its vacuum step lies 0.26 ± 0.05 V from that of the stack with no layer, for an unknown cause. So the zero of these shifts is unsure by about that much, and those from the blank were mostly more negative than the measured ones.", "threshold_shift_of_all_cells_V": {"mean": 0.151, "standard_error": 0.078, "cells": 127, "mean_from_the_stack_with_no_layer": 0.411}, "r2SCAN": {"vacuum_step_hafnia_less_silica_eV": -2.906, "slab_gap_eV": 3.577, "highest_filled_state_shares": {"Si": 0.03, "O": 0.94, "Hf": 0.0, "Be": 0.03}, "lowest_empty_state_shares": {"Si": 0.0, "O": 0.39, "Hf": 0.61, "Be": 0.0}, "threshold_shift_V": 0.504, "largest_force_left_eV_per_angstrom": 0.063, "dopants": {"Be": {"effective_coordination_number": 3.28, "oxygen_bond_angstrom": 1.588, "share_of_its_oxygens_on_Si": 0.52, "share_of_its_oxygens_on_Hf": 0.57}}, "Si_O_Si_bridges": 40, "oxygens_on_one_Si": 17, "O_O_bonds": 0}, "structure_from_the_learned_potentials": {"cell_angstrom": [10.5, 10.5, 28.0], "elements": "Si O O O O O Si Si Si O O Si O O O O Si O Si O O Si Si O O O Si O O Si O O Si Si O Si O Si O O Si Si Si O O O O O Si O O O O O O O O O Si O O O Si O Si O Si O O O Si O Hf Hf Hf O O O O O O O O O O O O Hf Hf Hf O O Hf Hf Hf O Hf Hf O Hf Hf O O O O O Hf O O O Hf Hf O Hf O O O Hf O Hf O O O O O O O O Hf O O O O O O Hf Hf Hf O Hf O O O O O Be Be Be O O Be O O Be O Be O Be O Be", "tags": "1110001011101001010110000001010001111000110010010101001010110110100101012222112221122111111211222121212111221111211122122111122222122121222111221111111111111111", "positions_angstrom": [[6.198, 4.196, 12.52], [5.48, 7.841, 12.447], [4.047, 10.344, 9.606], [1.648, 9.165, 5.842], [3.771, 7.743, 5.465], [7.476, 1.032, 6.106], [0.806, 1.884, 15.241], [8.667, 5.42, 8.519], [5.051, 2.856, 15.352], [10.194, 8.805, 11.982], [5.862, 3.972, 10.962], [5.131, 8.196, 6.252], [1.116, 8.675, 14.857], [7.151, 5.95, 8.399], [3.136, 3.356, 7.408], [6.06, 7.113, 14.868], [9.757, 3.975, 6.496], [7.645, 4.885, 12.549], [4.71, 3.02, 7.38], [3.607, 2.61, 11.162], [1.974, 4.186, 9.654], [0.182, 9.459, 6.458], [2.316, 7.725, 6.161], [6.136, 0.165, 8.128], [9.752, 8.157, 6.121], [8.655, 4.036, 7.685], [6.038, 0.501, 6.568], [1.83, 9.458, 10.753], [9.465, 2.635, 5.691], [9.123, 4.985, 11.724], [4.958, 1.707, 6.442], [1.26, 6.576, 5.742], [10.224, 6.617, 6.306], [3.396, 9.34, 10.691], [0.838, 3.083, 14.267], [5.032, 2.668, 10.487], [4.861, 5.148, 13.161], [5.891, 5.716, 7.41], [1.317, 1.88, 8.709], [0.708, 3.971, 7.213], [5.661, 10.476, 9.636], [3.308, 4.482, 13.686], [0.189, 0.71, 8.868], [9.818, 6.382, 7.878], [7.954, 7.693, 11.881], [0.458, 9.828, 8.034], [9.933, 0.17, 5.743], [5.844, 1.225, 10.785], [9.016, 1.282, 6.459], [8.911, 5.234, 10.12], [6.062, 6.858, 6.236], [10.366, 0.479, 10.441], [9.345, 1.273, 8.08], [4.539, 5.926, 8.301], [3.68, 7.809, 10.131], [2.402, 7.455, 7.771], [7.87, 10.39, 18.2], [9.585, 5.311, 5.568], [0.585, 10.062, 11.594], [10.052, 3.723, 11.993], [4.741, 8.423, 7.822], [4.034, 9.876, 12.145], [9.326, 7.71, 12.763], [5.104, 2.772, 8.924], [6.721, 8.672, 11.805], [5.697, 9.625, 5.745], [1.774, 3.389, 8.278], [9.896, 6.222, 12.469], [5.662, 4.224, 6.81], [3.793, 3.051, 14.34], [3.788, 7.325, 8.578], [6.385, 9.19, 10.295], [4.384, 4.547, 22.096], [7.884, 9.799, 22.114], [6.134, 1.882, 20.999], [7.884, 0.767, 20.721], [2.645, 4.586, 18.307], [7.018, 10.075, 12.621], [6.136, 8.505, 22.483], [4.385, 3.294, 20.511], [7.888, 8.548, 20.528], [8.057, 6.564, 17.031], [5.812, 4.252, 15.654], [6.132, 5.694, 22.528], [6.131, 0.448, 22.535], [6.4, 9.1, 16.681], [6.117, 2.073, 18.865], [2.464, 7.247, 15.544], [4.284, 8.349, 18.27], [6.132, 6.031, 16.542], [6.119, 7.478, 18.79], [4.384, 0.766, 20.714], [0.893, 8.374, 18.223], [0.937, 3.599, 18.436], [4.384, 9.801, 22.111], [0.884, 0.768, 20.714], [0.884, 4.548, 22.101], [7.897, 3.446, 18.41], [4.386, 8.546, 20.527], [6.239, 0.717, 17.236], [7.883, 4.546, 22.099], [4.268, 6.881, 16.843], [2.634, 0.451, 22.532], [6.096, 2.734, 13.217], [4.46, 10.415, 17.965], [0.658, 6.845, 16.866], [2.636, 7.136, 21.008], [9.631, 3.255, 22.474], [9.671, 2.161, 18.877], [1.062, 2.366, 16.841], [4.329, 3.569, 18.488], [2.636, 0.656, 17.28], [9.637, 8.507, 22.484], [7.898, 8.342, 18.145], [9.688, 4.652, 18.04], [9.959, 0.995, 15.423], [7.885, 6.022, 20.716], [9.633, 1.885, 21.003], [2.644, 8.977, 16.996], [9.636, 7.138, 21.009], [2.636, 5.695, 22.529], [2.682, 2.044, 18.876], [0.899, 10.466, 18.094], [9.64, 7.359, 18.872], [2.038, 0.727, 15.281], [2.635, 3.255, 22.466], [0.88, 3.294, 20.517], [9.635, 0.45, 22.535], [2.634, 1.884, 20.997], [7.884, 3.295, 20.514], [4.295, 2.396, 16.817], [9.634, 5.695, 22.529], [0.886, 6.019, 20.715], [2.602, 7.489, 18.976], [0.884, 8.545, 20.527], [9.563, 0.691, 17.335], [0.884, 9.802, 22.11], [6.135, 7.137, 21.007], [6.133, 3.253, 22.468], [5.562, 0.702, 13.131], [6.134, 4.599, 18.23], [5.116, 9.647, 14.389], [4.386, 6.02, 20.71], [2.634, 8.507, 22.481], [7.884, 2.112, 16.971], [5.079, 6.812, 13.603], [0.744, 3.708, 12.897], [1.431, 10.08, 14.257], [5.834, 1.402, 15.251], [3.615, 7.602, 13.97], [2.545, 3.725, 10.973], [2.663, 5.379, 14.848], [9.124, 8.037, 14.319], [9.676, 6.213, 17.532], [1.074, 0.257, 12.953], [10.088, 8.516, 15.363], [9.618, 9.072, 16.874], [5.96, 8.657, 15.237], [2.238, 4.302, 12.46], [4.38, 8.773, 13.261]]}, "structure_after_r2SCAN": {"cell_angstrom": [10.5, 10.5, 28.0], "elements": "Si O O O O O Si Si Si O O Si O O O O Si O Si O O Si Si O O O Si O O Si O O Si Si O Si O Si O O Si Si Si O O O O O Si O O O O O O O O O Si O O O Si O Si O Si O O O Si O Hf Hf Hf O O O O O O O O O O O O Hf Hf Hf O O Hf Hf Hf O Hf Hf O Hf Hf O O O O O Hf O O O Hf Hf O Hf O O O Hf O Hf O O O O O O O O Hf O O O O O O Hf Hf Hf O Hf O O O O O Be Be Be O O Be O O Be O Be O Be O Be", "tags": "1110001011101001010110000001010001111000110010010101001010110110100101012222112221122111111211222121212111221111211122122111122222122121222111221111111111111111", "positions_angstrom": [[6.249, 4.1, 12.53], [5.47, 7.665, 12.31], [4.015, 10.299, 9.573], [1.648, 9.165, 5.842], [3.771, 7.743, 5.465], [7.476, 1.032, 6.106], [0.897, 1.666, 15.028], [8.667, 5.42, 8.519], [5.274, 2.68, 15.021], [10.143, 8.713, 11.814], [6.011, 3.763, 10.992], [5.131, 8.196, 6.252], [1.142, 8.482, 14.714], [7.151, 5.95, 8.399], [3.136, 3.356, 7.408], [6.117, 6.922, 14.698], [9.757, 3.975, 6.496], [7.687, 4.792, 12.578], [4.71, 3.02, 7.38], [3.661, 2.569, 11.17], [2.004, 4.175, 9.655], [0.182, 9.459, 6.458], [2.316, 7.725, 6.161], [6.136, 0.165, 8.128], [9.752, 8.157, 6.121], [8.655, 4.036, 7.685], [6.038, 0.501, 6.568], [1.785, 9.446, 10.662], [9.465, 2.635, 5.691], [9.139, 4.903, 11.695], [4.958, 1.707, 6.442], [1.26, 6.576, 5.742], [10.224, 6.617, 6.306], [3.343, 9.292, 10.638], [0.902, 2.916, 14.124], [5.072, 2.564, 10.468], [4.871, 4.996, 13.088], [5.891, 5.716, 7.41], [1.317, 1.88, 8.709], [0.708, 3.971, 7.213], [5.631, 10.373, 9.591], [3.328, 4.293, 13.626], [0.189, 0.71, 8.868], [9.818, 6.382, 7.878], [7.953, 7.52, 11.721], [0.458, 9.828, 8.034], [9.933, 0.17, 5.743], [5.825, 1.089, 10.777], [9.016, 1.282, 6.459], [8.904, 5.19, 10.113], [6.062, 6.858, 6.236], [10.323, 0.482, 10.429], [9.345, 1.273, 8.08], [4.539, 5.926, 8.301], [3.651, 7.766, 10.133], [2.402, 7.455, 7.771], [7.95, 10.209, 18.007], [9.585, 5.311, 5.568], [0.528, 9.996, 11.511], [10.053, 3.631, 11.94], [4.741, 8.423, 7.822], [3.997, 9.748, 12.102], [9.306, 7.623, 12.63], [5.104, 2.772, 8.924], [6.707, 8.484, 11.668], [5.697, 9.625, 5.745], [1.774, 3.389, 8.278], [9.921, 6.139, 12.435], [5.662, 4.224, 6.81], [3.826, 2.86, 14.24], [3.788, 7.325, 8.578], [6.341, 9.056, 10.191], [4.487, 4.363, 21.879], [7.987, 9.616, 21.897], [6.236, 1.699, 20.782], [7.987, 0.584, 20.505], [2.776, 4.365, 18.086], [7.021, 9.868, 12.521], [6.238, 8.321, 22.267], [4.488, 3.11, 20.294], [7.99, 8.365, 20.312], [8.172, 6.379, 16.837], [5.919, 4.095, 15.519], [6.234, 5.51, 22.312], [6.233, 0.264, 22.318], [6.466, 8.895, 16.508], [6.217, 1.882, 18.671], [2.515, 7.046, 15.428], [4.387, 8.17, 18.07], [6.233, 5.87, 16.387], [6.217, 7.272, 18.584], [4.487, 0.583, 20.497], [0.982, 8.198, 18.04], [1.068, 3.405, 18.213], [4.486, 9.617, 21.894], [0.986, 0.584, 20.498], [0.986, 4.364, 21.885], [8.024, 3.278, 18.192], [4.489, 8.362, 20.311], [6.302, 0.542, 17.041], [7.985, 4.363, 21.883], [4.353, 6.703, 16.664], [2.736, 0.267, 22.315], [6.097, 2.672, 13.342], [4.547, 10.225, 17.786], [0.744, 6.636, 16.712], [2.738, 6.953, 20.792], [9.733, 3.071, 22.258], [9.774, 1.967, 18.67], [1.159, 2.147, 16.635], [4.475, 3.346, 18.237], [2.726, 0.461, 17.078], [9.74, 8.323, 22.268], [7.995, 8.168, 17.948], [9.798, 4.462, 17.855], [10.053, 0.776, 15.23], [7.987, 5.838, 20.499], [9.736, 1.702, 20.786], [2.73, 8.795, 16.813], [9.738, 6.954, 20.793], [2.738, 5.512, 22.312], [2.78, 1.848, 18.659], [0.984, 10.276, 17.899], [9.734, 7.17, 18.68], [2.139, 0.519, 15.09], [2.738, 3.071, 22.25], [0.982, 3.111, 20.301], [9.738, 0.266, 22.319], [2.737, 1.7, 20.781], [7.986, 3.111, 20.297], [4.513, 2.162, 16.59], [9.736, 5.511, 22.313], [0.988, 5.836, 20.498], [2.698, 7.307, 18.77], [0.987, 8.362, 20.311], [9.64, 0.51, 17.137], [0.986, 9.618, 21.893], [6.237, 6.954, 20.791], [6.235, 3.069, 22.252], [5.574, 0.473, 13.044], [6.262, 4.412, 18.06], [5.112, 9.426, 14.272], [4.488, 5.836, 20.494], [2.737, 8.324, 22.265], [7.985, 1.934, 16.766], [5.09, 6.637, 13.477], [0.772, 3.61, 12.795], [1.472, 9.871, 14.124], [5.971, 1.138, 15.058], [3.628, 7.391, 13.832], [2.598, 3.674, 10.934], [2.718, 5.157, 14.825], [9.083, 8.017, 14.166], [9.775, 6.028, 17.342], [1.03, 0.123, 12.894], [10.116, 8.394, 15.185], [9.698, 8.886, 16.706], [6.014, 8.45, 15.078], [2.248, 4.224, 12.402], [4.366, 8.575, 13.138]]}, "run_times": ["melt and quench of 2 cells with the learned potential PET-MAD, 64 runs (160 atoms): 2,552 to 5,423 s each on 4 vCPUs (AMD EPYC, Intel Xeon).", "r²SCAN relaxation, 127 runs (160 atoms): 100 to 763 s each on 16 vCPUs (AMD EPYC, Intel Xeon).", "HSE06 single point, 4 runs (160 atoms): 381 to 795 s each on 16 vCPUs (AMD EPYC, Intel Xeon)."]}